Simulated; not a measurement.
{"formula": "LiIO3", "space_group": "P4_2/n", "property": "relaxed structure and formation energy", "method": {"name": "r²SCAN", "program": "our DFT code", "known_error": "On oxides and halides in our tests, it missed measured formation enthalpies by 0.07 eV per atom and volumes by 1% on average. Its competing phases and elements may have used any of our builds. Put on one zero, their energies agreed within 0.13 meV per atom in nine of ten, but about one magnetic run in fifty ended in another state."}, "notes": ["The values with spin–orbit coupling rest on a further run, with no atom moved. All the others leave it out. In our tests on six compounds, our DFT code and VASP differed by 0.01 eV per atom on average in the coupling's effect on the formation energy.", "The hull is built from a list of measured and predicted phases of these elements, in the same method. Most of those were relaxed by a learned potential and then loosely by DFT, which in a few left the potential's cell as it was.", "A label such as O1 counts that element's sites, in the structure's order.", "The formation energy is relative to bcc Li, solid I₂ and O₂ molecules.", "The gap in r²SCAN is typically 20 to 30% too narrow, by our tests."], "values": {"formation_energy_eV_per_atom": -1.0, "energy_above_hull_meV_per_atom": 0, "cohesive_energy_eV_per_atom": 3.27, "band_gap_eV": 4.27, "gap_is_direct": false, "least_direct_gap_eV": 4.32, "density_g_per_cm3": 4.12, "volume_Å3_per_atom": 14.64, "magnetic_order": "none", "formation_energy_with_spin_orbit_eV_per_atom": -0.988, "band_gap_with_spin_orbit_eV": 4.23, "least_direct_gap_with_spin_orbit_eV": 4.29, "dimensions_of_bonding": 3, "is_polar": false, "nearest_neighbours_Å": {"I–O": 1.81, "Li–O": 1.92}, "neighbours": {"Li": "4 O at 1.92 to 1.97 Å [LiO₄, with angles of 91 to 124°]", "I": "3 O at 1.81 Å [IO₃ trigonal pyramid]", "O1": "1 I at 1.81 Å and 1 Li at 1.97 Å", "O2": "1 I at 1.81 Å and 2 Li at 1.92 and 1.94 Å", "O3": "1 I at 1.81 Å and 1 Li at 1.95 Å"}, "shortest_distances_of_other_pairs_Å": {"Li–Li": 3.11}, "lowest_mixture_of_other_formulas": [{"formula": "LiI3O8", "space_group": "P-4", "share_of_atoms": 0.635, "formation_energy_eV_per_atom": -0.533, "structure_is_by_analogy": true}, {"formula": "Li5IO6", "space_group": "P3_112", "share_of_atoms": 0.353, "formation_energy_eV_per_atom": -1.684, "structure_is_from": "the Materials Project"}, {"formula": "I2", "share_of_atoms": 0.012}], "energy_above_that_mixture_meV_per_atom": -67}, "measured": ["Measured at an unlisted temperature: a = 9.733 Å and c = 6.157 Å (Schulz, Acta Crystallographica B 29, 2285, 1973; COD 2107173). The relaxed volume is 0.4% larger. In the measured cell, the relaxed fractional coordinates put every atom within 0.20 Å of its measured place.", "Measured on LiIO3 (P63): band gap 4.43 eV (experimental indirect gap at room temperature).", "Measured on LiIO3 (P63): band gap 4.0 eV (298 K).", "Measured on LiIO3 (hexagonal, P63): density 4.49 g/cm³ (298 K, X-ray density).", "Measured on LiIO3 (α, hexagonal, P63): density 4.5 g/cm³ (293 K).", "Measured on LiIO3 (P63): density 4.502 g/cm³ (305 K).", "Measured on LiIO3 (P63): formation enthalpy -120.31 kcal/mol (298 K).", "Measured: volume 14.49 Å³/atom (diffraction).", "Measured: volume 14.58 Å³/atom (diffraction).", "Measured: volume 14.76 Å³/atom (diffraction)."], "structure": {"origin_choice": 2, "cell": {"a": 9.786, "c": 6.117}, "sites": [["Li", "8g", 0.069, 0.2282, 0.1017], ["I", "8g", 0.0328, 0.7424, 0.3823], ["O", "8g", 0.0556, 0.3431, 0.8384], ["O", "8g", 0.0823, 0.2977, 0.3948], ["O", "8g", 0.1192, 0.8338, 0.9364]], "relaxed_in": "r²SCAN", "before_relaxation": {"source": "a measured one from the Crystallography Open Database", "space_group": "P4_2/n", "origin_choice": 2, "cell": {"a": 9.733, "c": 6.157}, "sites": [["Li", "8g", 0.074, 0.236, 0.074], ["I", "8g", 0.0343, 0.7424, 0.385], ["O", "8g", 0.052, 0.347, 0.828], ["O", "8g", 0.094, 0.291, 0.406], ["O", "8g", 0.121, 0.836, 0.95]]}}, "notes_on_the_results": {"notes": ["DFT reaches this structure both by itself and after a learned potential has taken the relaxation's first steps. No distortion of lower symmetry was looked for, except any that an order of spins or orbitals brings, so the crystal may be unstable against one.", "Through its 4 O, Li shares corners with 2 Li (Li–O–Li 107°) and 4 I. Through its 3 O, I shares corners with 4 Li.", "Another structure of this formula, a measured one (COD 2310421) in space group P6_3, lies 2 meV per atom above the crystal, which counts as a tie, and its volume is about 9% smaller.", "The relaxed crystal is itself among the listed phases, one from the Materials Project, and the Materials Project or the COD lists a sample in its space group.", "No moments survive from a start with parallel spins.", "The band gap is indirect, from Γ to A. The least direct gap lies at A."]}, "run_times": {"relaxation_and_ground_state": ["The learned potential PET-MAD, first guess at the structure, which DFT may not use (40 atoms): 16 s on 4 vCPUs (AMD EPYC).", "Our DFT code, r²SCAN single point, 3 runs (40 atoms): from 9 s to 15 s (both of those: 16 k-points, spin-polarised) on 16 vCPUs, summing to 34 s.", "Our DFT code, r²SCAN single point (40 atoms, 12 k-points): 22 s on 4 vCPUs (Intel Xeon).", "Our DFT code, r²SCAN relaxation, 2 runs (40 atoms, 7 steps): 11 s (12 k-points) and 19 s (16 k-points) on 16 vCPUs.", "Our DFT code, r²SCAN single point with band energies, 2 runs (40 atoms, 16 k-points): 6 s (bands at 6 k-points) and 10 s (bands at 39 k-points) on 16 vCPUs (AMD EPYC).", "Our DFT code, r²SCAN+SOC single point with band energies (40 atoms, 12 k-points, bands at 11 k-points): 40 s on 16 vCPUs (Intel Xeon).", "Together these used 35 vCPU-minutes."]}}